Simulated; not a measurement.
{"reaction": "SiF4 + H2O → SiF3(OH) + HF", "what": "Exchange of F in silicon tetrafluoride with H2O, in the gas", "ligands": {"OH": "hydroxo"}, "about": "Each species is calculated as one uncharged molecule in vacuum, in its lowest form found, whatever its form in a real solid, liquid or vapour. Molecules are chosen to fill series, and some have never been made.", "series": ["Exchange of F in MF4 with H2O, in the gas", "Exchange of X in SiX4 with H2O, in the gas", "Exchange of F in SiF4 with a co-reactant, in the gas"], "method": {"program": "The DFT code, in Gaussian basis sets, with all electrons and scalar relativity (X2C).", "structures": "Shapes, conformers and spins were searched with the learned potential OrbMol-v2. The lowest few of each spin were then relaxed in PBE0-D3(BJ), which also gave the harmonic vibrations. That used x2c-TZVPPall on C and H, and the energies' basis on other atoms.", "energies": "Single points on those structures, each with a search for lower electronic states, in x2c-TZVPPall (quadruple zeta from K on) with added diffuse functions, and with no counterpoise correction. Open shells are unrestricted, and so is a singlet where that lowers it. Each species has the spin that is lowest in ωB97M-V, which is the main method. ωB97M(2) is a double hybrid.", "CCSD(T)": "On restricted Hartree–Fock orbitals, in x2c-TZVPPall, plus MP2's change on going to x2c-QZVPPall with added diffuse functions. Hf to Hg instead have cc-pwCVTZ-PP and cc-pwCVQZ-PP, with core potentials. The valence is correlated, with any shells just under it, and the rest is frozen. It isn't extrapolated to a complete basis.", "thermal_terms": "An ideal gas at 1 bar, of rigid rotors with PBE0-D3(BJ)'s unscaled harmonic vibrations. The entropy of modes under about 100 cm⁻¹ is damped by Grimme's formula. Only one conformer counts, so entropies and free energies of floppy molecules are rough. All the methods share these terms, and the spin–orbit shift.", "charges_and_bond_orders": "Intrinsic charges and spin populations come from the DFT code's own form of intrinsic atomic orbitals, and bond orders are Wiberg–Mayer indices in similar orbitals.", "spin_orbit_coupling": "Only degenerate radicals' first-order lowering is counted, from their PBE0 orbitals, or for a free atom from the DFT code's built-in PBE atom."}, "check_against_measurements": "On 30 measured exchange enthalpies (nearly all the mean, per ligand, of replacing all of a centre's halides, methyls or hydrides with HF or water), ωB97M-V is off by a mean of 5 kJ/mol (11%), and passes the marks that were set beforehand. Its changes between like molecules are 19% off, and 58 of the 58 clear ones have the right sign. The other methods' mean errors are PBE0-D3(BJ) 15% on 32, r²SCAN-D4 10% on 32, ωB97M(2) 9.7%, CCSD(T) 7.6%. Cases that the two ωB97M functionals were probably fitted to don't count for those.", "check_of_the_search": "Of 139 random reactions that were searched again, with 2.5 times the effort and other random starts, 0 of 263 species and 2 of 32 saddles came out over 4 kJ/mol lower. The largest fall in a barrier was 41 kJ/mol (13%). The reaction enthalpies moved by a mean of 0.1 kJ/mol (0.04%). That leaves out 1 whose repeat hadn't ended.", "products_less_reactants": {"enthalpy_at_298_K_kJ_per_mol": {"ωB97M-V": 28.9, "PBE0-D3(BJ)": 27.2, "r²SCAN-D4": 31.1, "ωB97M(2)": 29.7, "CCSD(T)": 31.3}, "agreement": "The 5 values agree on its sign. They span 4 kJ/mol, or 14% of ωB97M-V's.", "its_parts_kJ_per_mol": {"ωB97M-V electronic energy": 31.0, "spin–orbit shift": 0.0, "PBE0-D3(BJ) zero-point energy": -2.7, "heating to 298 K": 0.6}, "PBE0-D3(BJ)_entropy_at_298_K_J_per_mol_K": 17, "ωB97M-V_Gibbs_energy_at_1_bar_kJ_per_mol": {"298 K": 24, "500 K": 20, "700 K": 16}, "D3(BJ)_dispersion's_part_of_PBE0's_value_kJ_per_mol": -1.2}, "barrier": {"path": "One step, in the reactant's spin, in which one molecule of the co-reactant binds to the centre, and passes a hydrogen to the leaving ligand's donor atom. No other mechanism was searched, and one may be faster. Any complex of the two reactants isn't calculated here. Where a Lewis acid meets a base such as NH3 or H2O, the barrier from their complex can be higher by 100 kJ/mol or more.", "search": "It's the lowest found in 16 tries with the learned potential OrbMol-v2, refined in PBE0-D3(BJ). It was followed downhill to both sides in PBE0-D3(BJ) too.", "check_against_measurements": "This kind of step is unchecked, as the check had no such case. A check on 9 measured activation energies (of β-hydride elimination from alkyls of B, Al and Ga, and of the decay of SiH4, Si2H6 and GeH4) missed its marks, as only 5 gave a saddle in PBE0. With ωB97M-V added for such saddles, 9 of the same cases give one, and ωB97M-V is off by a mean of 10 kJ/mol (6.3%), and most on Si2H6, whose saddle lies under its products. Its changes between like molecules are 83% off, and too few are clear for a verdict.", "from_the_separate_reactants_to_the_saddle_without_tunnelling": {"enthalpy_at_298_K_kJ_per_mol": {"ωB97M-V": 92.6, "PBE0-D3(BJ)": 88.5, "r²SCAN-D4": 83.3, "ωB97M(2)": 100.6, "CCSD(T)": 107.0}, "agreement": "The 5 values agree on its sign. They span 24 kJ/mol, or 26% of ωB97M-V's.", "its_parts_kJ_per_mol": {"ωB97M-V electronic energy": 98.1, "spin–orbit shift": 0.0, "PBE0-D3(BJ) zero-point energy": 0.6, "heating to 298 K": -6.2}, "PBE0-D3(BJ)_entropy_at_298_K_J_per_mol_K": -134, "ωB97M-V_Gibbs_energy_at_1_bar_kJ_per_mol": {"298 K": 133, "500 K": 160, "700 K": 188}, "D3(BJ)_dispersion's_part_of_PBE0's_value_kJ_per_mol": -5.0}, "saddle_in_PBE0-D3(BJ)": {"imaginary_wavenumber_cm⁻¹": 849, "breaking": [{"bond": "O–H", "length_Å": 1.16, "order": 0.45}, {"bond": "Si–F", "length_Å": 1.891, "order": 0.34}], "forming": [{"bond": "F–H", "length_Å": 1.192, "order": 0.33}, {"bond": "Si–O", "length_Å": 1.75, "order": 0.56}], "moving_hydrogen's_intrinsic_charge_e": 0.45, "centre's_intrinsic_charge_e": 2.06, "atoms_Å": "Si 0.000 0.000 0.000; F -1.017 -1.528 -0.454; F -0.972 0.258 1.207; F 1.228 -0.961 0.229; F 0.785 1.395 -0.047; O -0.655 0.212 -1.609; H -1.024 -0.877 -1.453; H -0.120 0.567 -2.322"}}, "rates": {"method": "Transition-state theory for this one path, with no tunnelling or recrossing, for a free precursor molecule in 100 Pa of the co-reactant. It's capped where the step or its reverse would outrun the collisions of hard spheres 5 Å across. Where the two bind by over about 90 kJ/mol, most of the precursor can be held as their complex, and reacts more slowly than this. It's the forward rate alone, in the high-pressure limit, so a small molecule at a reactor's pressure can be far slower, and a surface far faster. The rates aren't checked against measurements, and an error of 10 kJ/mol changes one 8-fold at 300 °C. The methods share their entropies, whose error can be tenfold too, and isn't in the spread.", "200 °C": {"log10_of_the_rate_per_s": {"ωB97M-V": -7.3, "PBE0-D3(BJ)": -6.9, "r²SCAN-D4": -6.3, "ωB97M(2)": -8.2, "CCSD(T)": -8.9}, "spread_across_methods_in_powers_of_ten": 2.6, "in_ωB97M-V": {"set_by": "the saddle", "ΔH_kJ_per_mol": 92, "log10_of_the_prefactor_of_exp(−ΔH/RT)_per_s": 2.9}}, "300 °C": {"log10_of_the_rate_per_s": {"ωB97M-V": -5.4, "PBE0-D3(BJ)": -5.1, "r²SCAN-D4": -4.6, "ωB97M(2)": -6.2, "CCSD(T)": -6.8}, "spread_across_methods_in_powers_of_ten": 2.2, "in_ωB97M-V": {"set_by": "the saddle", "ΔH_kJ_per_mol": 93, "log10_of_the_prefactor_of_exp(−ΔH/RT)_per_s": 3.0}}, "400 °C": {"log10_of_the_rate_per_s": {"ωB97M-V": -4.1, "PBE0-D3(BJ)": -3.8, "r²SCAN-D4": -3.4, "ωB97M(2)": -4.8, "CCSD(T)": -5.3}, "spread_across_methods_in_powers_of_ten": 1.8, "in_ωB97M-V": {"set_by": "the saddle", "ΔH_kJ_per_mol": 94, "log10_of_the_prefactor_of_exp(−ΔH/RT)_per_s": 3.1}}}, "species": [{"species": "SiF4", "name": "silicon tetrafluoride", "formula": "F4Si", "spin": "singlet", "starts_relaxed": {"by the learned potential": 16, "by DFT, until clearly higher": 3}, "in_PBE0-D3(BJ)": {"bonds_to_the_centre": [{"ligand": "F", "count": 4, "distances_Å": {"Si–F": 1.561}, "bond_order": 0.7, "relaxed_force_constant_N_per_m": 631, "ligand's_intrinsic_charge_e": -0.54}], "angles_degrees": {"F–Si–F": [109]}, "centre's_charge_e": {"intrinsic": 2.17, "Bader": 3.35}, "dipole_moment_D": 0.0, "highest_filled_level_eV": -12.8, "orbital_gap_eV": 12.28, "zero_point_energy_kJ_per_mol": 33.0, "entropy_at_298_K_J_per_mol_K": 284, "strongest_harmonic_infrared_bands_[cm⁻¹,km/mol]": [[379, 132], [1026, 688]], "atoms_Å": "Si 0.000 0.000 0.000; F -0.203 -1.107 -1.082; F -1.383 0.619 0.378; F 0.654 -0.628 1.271; F 0.932 1.117 -0.567"}}, {"species": "H2O", "name": "water", "formula": "H2O", "smiles": "O", "spin": "singlet"}, {"species": "SiF3(OH)", "name": "trifluoro(hydroxy)silane", "formula": "HF3OSi", "spin": "singlet", "starts_relaxed": {"by the learned potential": 24, "by DFT, until clearly higher": 3}, "in_PBE0-D3(BJ)": {"bonds_to_the_centre": [{"ligand": "F", "count": 3, "distances_Å": {"Si–F": 1.572}, "bond_order": 0.68, "relaxed_force_constant_N_per_m": 592, "ligand's_intrinsic_charge_e": -0.55}, {"ligand": "OH", "count": 1, "distances_Å": {"Si–O": 1.604}, "bond_order": 0.84, "relaxed_force_constant_N_per_m": 560, "ligand's_intrinsic_charge_e": -0.43}], "angles_degrees": {"F–Si–F": [107, 109], "F–Si–O": [107, 112]}, "centre's_charge_e": {"intrinsic": 2.08, "Bader": 3.33}, "dipole_moment_D": 2.12, "highest_filled_level_eV": -10.75, "orbital_gap_eV": 10.05, "zero_point_energy_kJ_per_mol": 62.2, "entropy_at_298_K_J_per_mol_K": 316, "strongest_harmonic_infrared_bands_[cm⁻¹,km/mol]": [[805, 109], [986, 224], [1014, 248], [1041, 198], [3953, 139]], "atoms_Å": "Si 0.000 0.000 0.000; F -0.024 -1.378 -0.756; F -1.463 0.264 0.511; F 0.952 -0.120 1.235; O 0.551 1.193 -0.919; H 0.101 1.433 -1.728"}}, {"species": "HF", "name": "hydrogen fluoride", "formula": "HF", "smiles": "F", "spin": "singlet"}], "run_times": ["search over shapes, conformers and spins, with the learned potential OrbMol-v2, 4 runs (2 to 6 atoms): 10 to 21 s each on 4 vCPUs (AMD EPYC).", "PBE0-D3(BJ) relaxations and vibrations, in the DFT code, 4 runs (2 to 6 atoms): 4 to 42 s each on 4 vCPUs (AMD EPYC).", "single points in four functionals, with PBE0's charges and bond orders, in the DFT code, 5 runs (2 to 8 atoms): 9 to 24 s each on 4 vCPUs (AMD EPYC).", "CCSD(T) in a triple-zeta basis, and MP2 in a quadruple-zeta one, in the DFT code, 3 runs (5 to 8 atoms): 8 to 27 s each on 8 vCPUs (AMD EPYC).", "CCSD(T) in a triple-zeta basis, and MP2 in a quadruple-zeta one, in the DFT code, 2 runs (2 to 3 atoms): 3 s each on 4 vCPUs (AMD EPYC).", "search for the saddle point, with the learned potential OrbMol-v2 (8 atoms): 60 s on 4 vCPUs (Intel Xeon).", "PBE0-D3(BJ) saddle search and vibrations, in the DFT code (8 atoms): 93 s on 4 vCPUs (AMD EPYC)."]}